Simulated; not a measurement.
{"formula": "LaYRh", "space_group": "P2_1/c", "property": "Bader charges", "method": {"name": "r²SCAN, with Bader's analysis of the density", "program": "our DFT code", "known_error": "In our tests on over 100 crystals, our DFT code's and VASP's mean charges of an element differed by 0.01 e in the median, and by about 0.3 e at most, in perchlorates, where our DFT code's match a calculation with all the electrons."}, "notes": ["A Bader charge is not an oxidation state: in a salt it's usually smaller, and in an alloy it also counts how the atoms share the space.", "Our own script averages the atoms' charges, and gives any maximum of the density on a bond between two like atoms of a non-metal or metalloid to those atoms.", "Electrons between the atoms, as in an electride, count as an atom's unless the density has a maximum there."], "values": {"mean_charges_e": {"La": 1.1, "Y": 1.32, "Rh": -2.43}, "mean_basin_volumes_Å3": {"La": 28.8, "Y": 23.4, "Rh": 38.9}}, "structure": {"cell": {"a": 6.616, "b": 7.022, "c": 10.249, "beta": 130.03}, "sites": [["La", "4e", 0.1458, 0.079, 0.3849], ["Y", "4e", 0.375, 0.5756, 0.6151], ["Rh", "4e", 0.3553, 0.747, 0.3554]], "relaxed_in": "r²SCAN", "starting_structure": "a calculated one from the Alexandria database"}, "ground_state": {"method": "r²SCAN", "program": "our DFT code", "energy_above_hull_meV_per_atom": 63, "magnetic_order": "none"}, "run_times": {"this_property": ["Our DFT code, r²SCAN single point with Bader charges (12 atoms, 240 k-points): 16 s on 16 vCPUs (AMD EPYC)."]}}